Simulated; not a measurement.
{"formula": "Ti3AlC4", "space_group": "Pm-3m", "property": "surface energy and work function", "of": {"face": "(2 1 0)", "terminations": ["half a plane of Ti2C2, with TiAlC2 at 0.96 Å beneath it as cut", "half a plane of Ti2C2, with TiAlC2 at 0.96 Å beneath it as cut"]}, "method": {"name": "r²SCAN on a slab", "program": "dft", "known_error": "In our r²SCAN tests, work functions were 0.2 eV too low on average and up to 0.7 (37 faces of 16 crystals), and five elements' mean surface energies within 21% of measurement; compounds' are untested."}, "notes": ["The surface stress is rough: in our test on one face of a metal, it went from 0.8 to 1.9 N/m with the mesh and the thickness.", "The cut leaves half of one plane on each side, and a face that ends in a whole plane can have very different values.", "The cut breaks 24.0 Ti–Al (3.05 Å), 24.0 Ti–Ti (3.05 Å), 21.6 Ti–C (2.16 Å) and 7.2 Al–C (2.16 Å) bonds per nm², for the two new faces together.", "The slab's two sides end in the same planes, but their atoms may lie differently, so its energy and stress are their means, and any pair of numbers has one for each.", "The slab is bare and stoichiometric. A learned potential (PET-OMat) chose its cut and starting positions, from which r²SCAN relaxed it, with its middle held. A reconstruction may have been missed, and no other thickness was tried."], "caution": "Some of these results are doubtful; see the notes after them.", "structure": {"cell": {"a": 4.314}, "sites": [["Ti", "3c", 0, 0.5, 0.5], ["Al", "1a", 0, 0, 0], ["C", "1b", 0.5, 0.5, 0.5], ["C", "3d", 0.5, 0, 0]], "relaxed_in": "r²SCAN", "starting_structure": "an ordered model of a disordered alloy, made by putting other elements into a structure from the Materials Project or the Crystallography Open Database and relaxing it with the learned potential PET-OMat", "slab": {"atoms": 48, "thickness_A": 11.6, "surface_cell": {"a": 4.31, "b": 9.65, "gamma": 90.0}}}, "values": {"mean_surface_energy_J_per_m2": 2.15, "work_function_eV": [4.45, 3.67], "mean_tensile_surface_stress_averaged_over_directions_N_per_m": 2.2, "outer_atoms_move_out_from_slab_middle_A": [{"Ti": -0.13, "C": -0.11}, {"Ti": -0.12, "C": 0.2}]}, "ground_state": {"method": "r²SCAN", "program": "dft", "energy_above_hull_meV_per_atom": 233, "magnetic_order": "none"}, "notes_on_the_results": {"notes": ["Relaxing forms new C–C bonds of 1.35 Å.", "It moves C atoms by up to 1.1 Å, so the values are of a face that has rearranged, and may no longer end as it was cut.", "Another cut of this face gives 2.49 J/m², as the mean of its two sides."]}, "run_times": {"this_property": ["The learned potential PET-OMat, first guess at the structure, which DFT may not use (8 atoms): 12 s on 4 vCPUs (AMD EPYC).", "The learned potential PET-OMat, screening and relaxations of candidate slabs, 3 runs (at most 112 atoms): from 48 s (1 face) to 86 s (7 faces) on 16 vCPUs (Intel Xeon), summing to 3.1 min.", "r²SCAN relaxation in a fixed cell, 4 runs (cell with vacuum): from 9 s (24 atoms, 81 k-points, 5 steps) to 1.7 min (48 atoms, 36 k-points, 12 steps) on 16 vCPUs (AMD EPYC), summing to 3.2 min.", "r²SCAN single point, 4 runs (cell with vacuum): from 12 s (24 atoms, 169 k-points) to 66 s (48 atoms, 78 k-points) on 16 vCPUs (AMD EPYC), summing to 2.8 min.", "r²SCAN single point, 3 runs (8 atoms): from 16 s (2,704 k-points) to 35 s (2,652 k-points) on 4 vCPUs (AMD EPYC), summing to 85 s.", "Together these used 2.5 vCPU-hours.", "These runs were for 4 cuts of its faces together."]}}